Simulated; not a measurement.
{"series": "Planar faults in wurtzite ZnO", "what_changes": "the fault or slip", "about": "These values are gathered from the members' own records, and the series may have further members that aren't given here. A pair of members is compared in the methods that have both. The methods disagree on it if two put it in opposite orders, each by more than any stated margin, and it's otherwise too close to tell if one is within that margin. Signs are counted likewise. A percentage is null where the mean size is within the margin. Agreement between methods doesn't show that they're right.", "quantities": [{"quantity": "the fault's energy, in mJ/m²", "methods_and_checks": [{"for": ["I1 stacking fault on (0 0 0 1)", "I2 stacking fault on (0 0 0 1)", "I3 (T2) stacking fault on (0 0 0 1)", "extrinsic stacking fault on (0 0 0 1)", "inclusion of four cubically stacked layers on (0 0 0 1)"], "about": "r²SCAN relaxed a member in our DFT code, with plane waves and PAW, and any other functional is a single point on that structure, scaled to its own volume but for HSE06 and TASK. Against measured intrinsic, I2 and single Shockley faults in 20 semiconductors, the median error was 10% (6 mJ/m²) in r²SCAN, 11% in HSE06, 18% in PBEsol and 29% in LDA. r²SCAN missed by a factor of 1.7 to 4.6 in ZnO, where it was low, and in GaN, InN, BeO, ZnS and ZnSe, where it was high. Other stackings' energies weren't checked."}, {"for": ["inversion domain boundary of the type IDB* on (1 0 -1 0)", "inversion domain boundary of the type IDB* on (1 1 -2 0)", "prismatic stacking fault on (1 1 -2 0), with a shift of 1/2[1 -1 0 1]"], "about": "r²SCAN relaxed a member in our DFT code, with plane waves and PAW, and any other functional is a single point on that structure, scaled to its own volume but for HSE06 and TASK. Boundaries of this sort haven't been checked against measurements."}], "members": [{"member": "I1 stacking fault on (0 0 0 1)", "r2SCAN": 34.1, "HSE06": 40.9, "PBEsol": 26.7, "LDA": 25.6}, {"member": "I2 stacking fault on (0 0 0 1)", "r2SCAN": 68.4, "HSE06": 81.9, "PBEsol": 53.6, "LDA": 51.5}, {"member": "I3 (T2) stacking fault on (0 0 0 1)", "r2SCAN": 68.1, "HSE06": 81.7, "PBEsol": 53.3, "LDA": 51.2}, {"member": "extrinsic stacking fault on (0 0 0 1)", "r2SCAN": 103.0, "HSE06": 123.0, "PBEsol": 80.4, "LDA": 77.4}, {"member": "inclusion of four cubically stacked layers on (0 0 0 1)", "r2SCAN": 137.0, "HSE06": 163.0, "PBEsol": 107.0, "LDA": 103.0}, {"member": "inversion domain boundary of the type IDB* on (1 0 -1 0)", "r2SCAN": 167.0, "HSE06": 151.0, "PBEsol": 163.0, "LDA": 189.0}, {"member": "inversion domain boundary of the type IDB* on (1 1 -2 0)", "r2SCAN": 193.0, "HSE06": 173.0, "PBEsol": 187.0, "LDA": 218.0, "r2SCAN in VASP": 220.0}, {"member": "prismatic stacking fault on (1 1 -2 0), with a shift of 1/2[1 -1 0 1]", "r2SCAN": 522.0, "HSE06": 496.0, "PBEsol": 487.0, "LDA": 548.0}], "agreement": {"margin": 2.0, "all methods": {"on_each_member's_sign": {"agree": 8, "disagree": 0}, "on_each_pair's_order": {"agree": 26, "disagree": 1, "too_close_to_tell": 1}}, "HSE06 against r2SCAN": {"on_each_member's_sign": {"agree": 8, "disagree": 0}, "on_each_pair's_order": {"agree": 26, "disagree": 1, "too_close_to_tell": 1}, "mean_difference": 2.24, "mean_absolute_difference_as_percent_of_the_mean_size": 11.0, "mean_absolute_difference_in_changes_between_members_as_percent_of_their_mean_size": 15.1}, "PBEsol against r2SCAN": {"on_each_member's_sign": {"agree": 8, "disagree": 0}, "on_each_pair's_order": {"agree": 27, "disagree": 0, "too_close_to_tell": 1}, "mean_difference": -16.8, "mean_absolute_difference_as_percent_of_the_mean_size": 10.4, "mean_absolute_difference_in_changes_between_members_as_percent_of_their_mean_size": 8.8}, "LDA against r2SCAN": {"on_each_member's_sign": {"agree": 8, "disagree": 0}, "on_each_pair's_order": {"agree": 27, "disagree": 0, "too_close_to_tell": 1}, "mean_difference": -3.61, "mean_absolute_difference_as_percent_of_the_mean_size": 13.5, "mean_absolute_difference_in_changes_between_members_as_percent_of_their_mean_size": 18.3}}}, {"quantity": "the narrowing of the gap in the repeated cell, in eV", "methods_and_checks": ["Repeating the fault confines an edge that it doesn't bind, which lessens a narrowing or makes it negative. A lone fault has no such part. r²SCAN relaxed a member in our DFT code, with plane waves and PAW, and any other functional is a single point on that structure, scaled to its own volume but for HSE06 and TASK. Against 12 measured falls of an exciton's energy at stacking faults, HSE06's narrowing had a median error of 23% (0.03 eV). It was within 15% for six of seven faults in 4H-SiC and 78% too large for the (4,1) fault, and 31 to 52% too small in GaN, ZnO and GaAs. Other boundaries' levels weren't checked. Cells half as long again moved five narrowings by 0.02 eV (14%) on average, and more than doubled 3C-SiC's, which is polar."], "members": [{"member": "I1 stacking fault on (0 0 0 1)", "HSE06": 0.025, "r2SCAN": 0.021, "TASK": 0.03}, {"member": "I2 stacking fault on (0 0 0 1)", "HSE06": 0.064, "r2SCAN": 0.053, "TASK": 0.076}, {"member": "I3 (T2) stacking fault on (0 0 0 1)", "HSE06": 0.061, "r2SCAN": 0.051, "TASK": 0.073}, {"member": "extrinsic stacking fault on (0 0 0 1)", "HSE06": 0.108, "r2SCAN": 0.09, "TASK": 0.129}, {"member": "inclusion of four cubically stacked layers on (0 0 0 1)", "HSE06": 0.154, "r2SCAN": 0.127, "TASK": 0.184}, {"member": "inversion domain boundary of the type IDB* on (1 0 -1 0)", "HSE06": 0.006, "r2SCAN": 0.011, "TASK": 0.011}, {"member": "inversion domain boundary of the type IDB* on (1 1 -2 0)", "HSE06": 0.001, "r2SCAN": 0.005, "TASK": 0.004}, {"member": "prismatic stacking fault on (1 1 -2 0), with a shift of 1/2[1 -1 0 1]", "HSE06": 0.007, "r2SCAN": 0.001, "TASK": -0.005}], "agreement": {"margin": 0.01, "all methods": {"on_each_member's_sign": {"agree": 5, "disagree": 0, "too_close_to_tell": 3}, "on_each_pair's_order": {"agree": 23, "disagree": 0, "too_close_to_tell": 5}}, "r2SCAN against HSE06": {"on_each_member's_sign": {"agree": 5, "disagree": 0, "too_close_to_tell": 3}, "on_each_pair's_order": {"agree": 23, "disagree": 0, "too_close_to_tell": 5}, "mean_difference": -0.00838, "mean_absolute_difference_as_percent_of_the_mean_size": 20.0, "mean_absolute_difference_in_changes_between_members_as_percent_of_their_mean_size": 20.1}, "TASK against HSE06": {"on_each_member's_sign": {"agree": 5, "disagree": 0, "too_close_to_tell": 3}, "on_each_pair's_order": {"agree": 24, "disagree": 0, "too_close_to_tell": 4}, "mean_difference": 0.0095, "mean_absolute_difference_as_percent_of_the_mean_size": 23.5, "mean_absolute_difference_in_changes_between_members_as_percent_of_their_mean_size": 23.0}}}]}